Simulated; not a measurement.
{"formula": "TaW7", "space_group": "Im-3m", "property": "surface energy and work function", "of": {"face": "(1 0 0)", "termination": "half a plane of W, with TaW3 at 1.59 Å beneath it as cut"}, "method": {"name": "r²SCAN on a slab", "program": "dft", "known_error": "In our r²SCAN tests, work functions were 0.2 eV too low on average and up to 0.7 (37 faces of 16 crystals), and five elements' mean surface energies within 21% of measurement; compounds' are untested."}, "notes": ["The surface stress is rough: in our test on one face of a metal, it went from 0.8 to 1.9 N/m with the mesh and the thickness.", "The cut leaves half of one plane on each side, and a face that ends in a whole plane can have very different values.", "The cut breaks 54.4 W–W (2.75 to 3.18 Å) and 14.8 Ta–W (2.75 to 3.18 Å) bonds per nm², for the two new faces together.", "The slab is bare and stoichiometric. A learned potential (PET-OMat) chose its cut and starting positions, from which r²SCAN relaxed it. A reconstruction may have been missed, and no other thickness was tried.", "The values leave out spin–orbit coupling."], "structure": {"cell": {"a": 6.361}, "sites": [["Ta", "2a", 0, 0, 0], ["W", "6b", 0, 0.5, 0.5], ["W", "8c", 0.25, 0.25, 0.25]], "relaxed_in": "r²SCAN", "starting_structure": "an ordered model of a disordered alloy, made by putting other elements into a structure from the Materials Project or the Crystallography Open Database and relaxing it with the learned potential PET-OMat", "slab": {"atoms": 32, "thickness_A": 12.7, "surface_cell": {"a": 6.36, "b": 6.36, "gamma": 90.0}}}, "values": {"surface_energy_J_per_m2": 4.16, "work_function_eV": 3.72, "tensile_surface_stress_averaged_over_directions_N_per_m": 3.3, "outer_atoms_move_out_from_slab_middle_A": {"W": -0.26}}, "ground_state": {"method": "r²SCAN", "program": "dft", "energy_above_hull_meV_per_atom": 2, "magnetic_order": "none"}, "notes_on_the_results": {"notes": ["Another cut of this face gives 4.37 J/m², as the mean of its two sides."]}, "run_times": {"this_property": ["The learned potential PET-OMat, first guess at the structure, which DFT may not use (8 atoms): 8 s on 4 vCPUs (Intel Xeon).", "The learned potential PET-OMat, screening and relaxations of candidate slabs, 3 runs (at most 112 atoms): from 29 s (1 face) to 52 s (7 faces) on 16 vCPUs (AMD EPYC), summing to 1.9 min.", "r²SCAN relaxation in a fixed cell, 5 runs (cell with vacuum): from 26 s (24 atoms, 49 k-points, 5 steps) to 1.9 min (32 atoms, 35 k-points, 6 steps) on 16 vCPUs, summing to 4.6 min.", "r²SCAN single point, 6 runs: from 18 s (24 atoms, 100 k-points, cell with vacuum) to 65 s (32 atoms, 81 k-points, cell with vacuum) on 16 vCPUs, summing to 4.8 min.", "r²SCAN single point, 2 runs (8 atoms): 39 s (1,500 k-points) and 61 s (1,701 k-points) on 4 vCPUs (AMD EPYC).", "Together these used 3.1 vCPU-hours.", "These runs were for 5 cuts of its faces together."]}}